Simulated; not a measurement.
{"formula": "Zn2PuBr8", "space_group": "C2/m", "property": "magnetic ground state among collinear orders", "method": {"name": "r²SCAN+rVV10", "program": "dft", "known_error": "On compounds of Ce, Yb and the actinides in our tests, it told rightly whether a magnet has a net moment or is an antiferromagnet in 29 of 41, and gave moments to 30 of 43 that have no magnetic order."}, "notes": ["The moments are spins alone, and a site's is that within a sphere whose radius is about 0.4 of its atom's shortest bond.", "A label such as Br1 counts that element's sites, in the structure's order.", "The values with spin–orbit coupling rest on a further run, with no atom moved and the spins started along c. All the others leave it out. A small change in an actinide's spin doesn't show that the coupling matters little.", "A partly filled 5f shell has several states in r²SCAN, and a calculation can end in one that is up to 0.1 eV per atom above the lowest, with another gap and another ranking of the magnetic orders.", "The moments on plutonium are the spins alone, without the orbital moment, which opposes the spin and is usually as large or larger. The real moments on plutonium, and their order, may be quite different, or they may vanish.", "r²SCAN puts the filled 5f levels of plutonium too high and the empty ones too low, so the real gap may be much wider than r²SCAN's, as it was by 1.5 to 2 eV in our tests of three dioxides.", "The ground state's two gaps alone don't show whether spin–orbit coupling has inverted the bands."], "caution": "Some of these results are doubtful; see the notes after them.", "structure": {"cell": {"a": 13.542, "b": 7.832, "c": 6.501, "beta": 92.99}, "sites": [["Zn", "4i", 0.1854, 0, 0.6253], ["Pu", "2a", 0, 0, 0], ["Br", "4i", 0.1739, 0, 0.2466], ["Br", "4i", 0.3487, 0, 0.7353], ["Br", "8j", 0.0828, 0.2377, 0.7427]], "relaxed_in": "r²SCAN+rVV10", "starting_structure": "a calculated one from the Alexandria database"}, "values": {"magnetic_order": "antiferromagnetic", "kind_of_order_is_decided_in_this_method": false, "net_moment_μB_per_formula_unit": 0.0, "site_moments_μB": {"Pu": [4.1, -4.1], "Br1": [0.03, -0.03], "Br3": [0.04, -0.04]}, "with_spin_orbit": {"sizes_of_spin_moments_μB": {"Pu": 3.89}}, "without_it_on_the_same_k_points": {"sizes_of_spin_moments_μB": {"Pu": 4.1}}, "list_of_orders": [{"order": "the ground state's order (spins opposed in none of the Pu–Pu pairs at 6.50 Å and all at 7.82 Å)", "energy_meV_per_magnetic_atom": -0.4}, {"order": "spins opposed in none of the Pu–Pu pairs at 6.50 Å and half at 7.82 Å", "energy_meV_per_magnetic_atom": -0.1}, {"order": "parallel spins", "energy_meV_per_magnetic_atom": 0}, {"order": "spins opposed in all of the Pu–Pu pairs at 6.50 Å and all at 7.82 Å", "energy_meV_per_magnetic_atom": 0.5}]}, "ground_state": {"method": "r²SCAN+rVV10", "program": "dft", "energy_above_hull_meV_per_atom": 77}, "notes_on_the_results": {"notes": ["By their coarse meshes of k-points, the list's energies can be several meV off.", "The magnetic order is undecided, since the lowest states are too close to rank with confidence. One of them has a net moment of 4.0 μB per formula unit, and the values are for another. Spins are parallel out to 6.50 Å, and opposed in 2/3 of the Pu–Pu pairs at 7.83 Å and in all at 9.94 Å. The spins form alternating (100) layers, 6.8 Å apart. With its spins parallel, the net moment is 4.00 μB per formula unit, which counts the spin outside the spheres too.", "This is the lowest state found from ten collinear starts. The list's distances and energies, per Pu, are from rougher runs with fewer k-points, on the structure relaxed from parallel spins. With the full k-points, and relaxed only where that promised a gain, this state lies 0.4 meV per Pu below parallel spins. Relaxing this order promised next to no gain, so its structure is the one to which the parallel start relaxed. In the rougher runs, an opposed order at +0.5 meV per Pu has a gap in r²SCAN+rVV10 that is 0.07 eV wider than parallel spins'. The list leaves out further states, from +0.7 up."]}}